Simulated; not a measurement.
{"formula": "Rh8AuB5", "space_group": "C2/m", "property": "optical response and colour of a metal", "method": {"name": "r²SCAN", "program": "dft", "known_error": "In our tests on 21 metals, its reflectance near 633 nm missed the measured one by 4 percentage points in the median, but by 19 to 28 in copper, TiN and AuAl₂, and in an earlier test by 38 in VN."}, "notes": ["The spectrum is that of independent particles, without local fields or spin–orbit coupling. The free electrons' damping isn't calculated, but taken as 0.1 eV. The transitions between bands are smeared by 0.1 eV, and their lifetimes, which would smooth peaks and dips, are left out.", "A reflectance is a flat surface's at normal incidence, and the colour is that of its mirror reflection in daylight. They and ε are means over polarisations. The film is free-standing and has that mean ε, and the sunlight is AM1.5G. The sphere is far smaller than the wavelength, and a value for a range is a mean over photon energy.", "The lowest plasmon is taken as the first energy at which ε₁ rises through zero with an ε₂ under 2, or under 5 if that zero is sharp. The strongest peak of energy loss can lie far higher. Over 8 eV ε₁ often grazes zero, so the plasmon can be many eV wide, and another zero could have counted. Its energy hasn't been tested against measurement."], "values": {"unscreened_plasma_energy_of_free_electrons_eV": 4.61, "least_unscreened_plasma_energy_over_polarisations_eV": 3.95, "polarisation_of_plasmon_and_onset": "in the direction in which the crystal conducts best", "lowest_plasmon_eV": 19.47, "interband_onset_eV": null, "reflectance_percent": {"450 nm": 46, "550 nm": 50, "633 nm": 55, "650 nm": 56}, "permittivity_at_633_nm": {"ε1": -3.7, "ε2": 16}, "interband_ε2": {"0.5 eV": 80, "0.75 eV": 42, "1 eV": 31, "1.25 eV": 26, "1.5 eV": 22, "2 eV": 15, "3 eV": 10, "5 eV": 9.6}, "plasmonic_quality_−ε1/ε2_at_633_nm": 0.23, "colour_CIELAB": {"L*": 76, "a*": 3, "b*": 5, "C*": 6}, "sunlight_absorbed_by_an_opaque_piece_percent": 40, "daylight_through_a_10_nm_film_percent": 31, "width_of_hyperbolic_range_eV": 0.0, "absorption_of_a_small_sphere_in_water_um2_per_um3": {"400 to 700 nm": 19, "700 to 1350 nm": 5.5}, "mean_interband_ε2_from_800_to_2500_nm": 36}, "structure": {"cell": {"a": 14.345, "b": 3.142, "c": 7.521, "beta": 101.93}, "sites": [["Rh", "4i", 0.0624, 0, 0.6693], ["Rh", "4i", 0.2685, 0, 0.3393], ["Rh", "4i", 0.3339, 0, 0.0052], ["Rh", "4i", 0.4015, 0, 0.6846], ["Au", "2a", 0, 0, 0], ["B", "2d", 0, 0.5, 0.5], ["B", "4i", 0.154, 0, 0.4767], ["B", "4i", 0.1999, 0, 0.8364]], "relaxed_in": "r²SCAN", "starting_structure": "a calculated one from the Alexandria database"}, "ground_state": {"method": "r²SCAN", "program": "dft", "energy_above_hull_meV_per_atom": 62, "magnetic_order": "none"}, "notes_on_the_results": {"notes": ["The free electrons' plasma energy is 4.61 eV (5.3 at 6° from a, 4.5 along b and 3.9 nearly perpendicular to the ab plane). The plasmon is given for light polarised in the direction in which the crystal conducts best. That polarisation's ε₁ first rises through zero at 2.34 eV, but with an ε₂ of 11 that is too damped to count as a plasmon. The lowest zero that is sharp, or has little loss, is the plasmon at 19.47 eV.", "For light polarised in the direction in which the crystal conducts best, the ε₂ of the transitions between bands is already over 1 at 0.3 eV, the lowest energy that is looked at, so no onset is given. A clear window, in which it stays under 1 just above the plasmon, is looked for only where the plasmon lies under 5 eV.", "At 633 nm, depending on the polarisation, the reflectance runs from 53 to 59%, a contrast of 5 points by the unrounded values.", "The absorption of a small sphere of it in water has no strong, clear peak between 0.5 and 5 eV, but rises to 44 μm² per μm³ by 5 eV. The sphere's plasmon needs ε₁ near −3.5 and a small ε₂.", "From 6.29 eV to 8 eV, the highest that is looked at, ε₁ is negative for one polarisation and positive for another, and that is the widest of several such stretches. But to count as hyperbolic it has to be larger in size than ε₂ in both, and no such range is 0.05 eV wide. Within that stretch it comes nearest at 6.96 eV, where ε is −1.5 + 7.5i along b and 1.3 + 7.3i at 11° from a."]}, "run_times": {"this_property": ["r²SCAN single point with independent-particle optics (14 atoms, 400 k-points, 182 bands, k·p interpolation between the k-points): 64 s on 16 vCPUs (AMD EPYC)."]}}